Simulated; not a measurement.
{"formula": "SrNiF6", "space_group": "R-3m", "property": "dielectric response", "method": {"name": "r²SCAN+U (U = 2.4 eV on Ni) perturbation theory, at 0 K", "program": "dft", "known_error": "In our tests against measurements, in r²SCAN without a U, electronic permittivities under 5, in transition metals' compounds, were typically 10% off (4 crystals)."}, "notes": ["The indices and the reflectance, at normal incidence, hold well below the gap and above the vibrations, and the polarisability is by Clausius and Mossotti's relation. A single permittivity is a mean over directions, and the single index and the reflectance follow from the mean electronic permittivity. The principal indices are listed lowest first, and the birefringence is their spread.", "Tensors have x along a and y in the plane of a and b, and a Born tensor is that of the atom at its site's listed position, with a row for each direction of the field.", "The listed frequencies are harmonic, at Γ and transverse, with each degenerate set given once, and a negative one is imaginary. Stability away from Γ wasn't calculated.", "The remaining notes are on the crystal's structure and ground state.", "In a compound of low-spin Fe, Co or Ni without moments, the gap in r²SCAN+U can be too wide as well as too narrow."], "structure": {"cell": {"a": 7.105, "c": 6.626}, "sites": [["Sr", "3a", 0, 0, 0], ["Ni", "3b", 0, 0, 0.5], ["F", "18h", 0.115, 0.885, 0.6614]], "relaxed_in": "r²SCAN+U (U = 2.4 eV on Ni)", "starting_structure": "a measured one from the Crystallography Open Database"}, "values": {"static_permittivity": null, "electronic_permittivity": 2.97, "ionic_permittivity": null, "refractive_index": 1.72, "principal_refractive_indices": [1.69, 1.69, 1.792], "birefringence": 0.102, "reflectance_below_the_gap": 0.071, "electronic_polarisability_Å3_per_formula_unit": 9.15, "static_permittivity_tensor": null, "electronic_permittivity_tensor": [[2.86, 0, 0], [0, 2.86, 0], [0, 0, 3.21]], "born_charges_e": [{"site": "Sr", "mean": 2.79, "tensor": [[2.69, 0, 0], [0, 2.69, 0], [0, 0, 2.98]]}, {"site": "Ni", "mean": 2.55, "tensor": [[2.42, 0, 0], [0, 2.42, 0], [0, 0, 2.81]]}, {"site": "F", "mean": -0.89, "tensor": [[-1.09, 0.41, -0.43], [0.41, -0.61, 0.25], [-0.52, 0.3, -0.96]]}], "infrared_active_frequencies_cm-1": [97, 160, 283, 331, 380, 636, 637], "permittivity_that_each_adds": null, "other_optical_frequencies_cm-1": [-47, 154, 279, 318, 320, 545, 602], "highest_polar_longitudinal_frequency_cm-1": 694}, "ground_state": {"method": "r²SCAN+U", "program": "dft", "energy_above_hull_meV_per_atom": 0, "magnetic_order": "none"}, "notes_on_the_results": {"notes": ["The static permittivity is too unsure to count as a result. A vibration at Γ is imaginary, at 47i cm⁻¹, so in r²SCAN+U the crystal would distort, unless zero-point motion or heat holds it. The ions' response holds only at a minimum. Moving the atoms along the vibration at 47i cm⁻¹ would lower the space group to R-3. As calculated, the static permittivity would be 10.2 in the plane of a and b and 7.45 along c, with a mean of 9.26.", "The lowest optical vibration's kinetic energy is 100% F, and the highest one's 54% F and 46% Ni.", "The structure's symmetry forbids piezoelectricity."]}, "run_times": {"this_property": ["r²SCAN+U DFPT Γ-point phonons, permittivity and Born charges with their ground state (8 atoms, 160 k-points, 160-point k-mesh for the field's response in a reduced basis): 93 s on 16 vCPUs (AMD EPYC)."]}}